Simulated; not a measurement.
{"formula": "Zn2NpO2(PO4)2", "space_group": "C2/m", "property": "effective masses", "method": {"name": "r²SCAN without spin–orbit coupling or phonons, as the bare bands' conductivity masses, averaged over each edge's carriers at 300 K", "program": "The DFT code and BoltzTraP2 26.3.1"}, "notes": ["A carrier's mass is the harmonic mean over directions.", "The distance to the next band is the least at one k-point, among the states within 0.1 eV of the edge.", "A density-of-states mass is that of one band with both spins which would hold as many carriers.", "The moments are held in their order, which a real crystal may have lost at 300 K. Another order, even of nearly the same energy, can halve or double a heavy mass.", "Values are capped at 50 mₑ. A heavier mass is only rough, and the interpolation's noise can make it far too light.", "In reality an actinide's 5f bands are much changed by spin–orbit coupling and by correlation, which are left out, so the figures for any edge that is made of them are only a rough guide.", "Coordinates of k are in the reciprocal axes of the conventional cell.", "The remaining notes are on the crystal's structure and ground state.", "A partly filled 5f shell has several states in r²SCAN, and a calculation can end in one that is up to 0.1 eV per atom above the lowest, with another gap and another ranking of the magnetic orders.", "The ground state's moments on neptunium are the spins alone, without the orbital moments that spin–orbit coupling brings. The real moments on neptunium, and their order, may be quite different, or they may vanish.", "r²SCAN puts the filled 5f levels of neptunium too high and the empty ones too low, so the real gap may be much wider than r²SCAN's, as it was by 1.5 to 2 eV in our tests of three dioxides.", "With spin–orbit coupling a gap in r²SCAN is usually too narrow, so it needn't be nearer the real one than the gap without.", "r²SCAN can choose the wrong magnetic order, or give one to a crystal that really has none."], "caution": "Some of these results are doubtful; see the notes after them.", "structure": {"cell": {"a": 13.918, "b": 5.69, "c": 5.13, "beta": 110.52}, "sites": [["Zn", "4e", 0.25, 0.25, 0], ["Np", "2a", 0, 0, 0], ["P", "4i", 0.3656, 0, 0.6136], ["O", "4i", 0.1187, 0, 0.9166], ["O", "4i", 0.2863, 0, 0.7616], ["O", "4i", 0.3116, 0, 0.2959], ["O", "8j", 0.0673, 0.2792, 0.304]], "relaxed_in": "r²SCAN", "starting_structure": "a guess, made by putting other elements into another crystal's structure, and relaxing or resizing it with learned potentials"}, "values": {"electron_mass_mₑ": 4.4, "electron_masses_by_direction_mₑ": {"along b": 1.5, "along c": "over 50", "normal to the bc plane": "over 50"}, "electron_density_of_states_mass_mₑ": 9.0, "effective_density_of_conduction_states_at_300_K_per_cm3": 6.8e+20, "conduction_bottom_at": "zone-boundary point k = (0.5, 0.5, 0)", "distance_to_the_next_conduction_band_of_its_spin_eV": 0.15, "distance_to_the_conduction_bottom_of_the_other_spin_eV": 0.25, "hole_mass_mₑ": "over 50", "hole_masses_by_direction_mₑ": {"along c": "over 50", "normal to the bc plane": "over 50", "along b": "over 50"}, "hole_density_of_states_mass_mₑ": 29, "effective_density_of_valence_states_at_300_K_per_cm3": 3.8e+21, "valence_top_at": "zone-boundary point k = (1, 0, 0)", "distance_to_the_next_valence_band_of_its_spin_eV": 0.15, "distance_to_the_valence_top_of_the_other_spin_eV": 0.18}, "ground_state": {"method": "r²SCAN", "program": "dft", "energy_above_hull_meV_per_atom": 0, "magnetic_order": "ferromagnetic", "kind_of_order_is_decided_in_this_method": false}, "notes_on_the_results": {"notes": ["Electrons, whose edge lies at the zone-boundary point k = (0.5, 0.5, 0): 1.46 mₑ along b, 780 along c and 13000 normal to the bc plane, with a harmonic mean of 4.37. Their density-of-states mass, that of one band with both spins which would hold as many carriers as all their valleys do, is 9.04 mₑ. At the edge's own wavevector, the next band of its spin lies 0.23 eV higher. Among the states within 0.1 eV of the edge, that vertical distance falls to about 0.15 eV. The other spin's edge lies about 0.25 eV higher.", "The valence band comes within 0.02 eV of its top at the zone-boundary point k = (0.5, 0.5, 0) too.", "Holes, whose edge lies at the zone-boundary point k = (1, 0, 0): 270 mₑ along c, 6600 normal to the bc plane and 9800 along b, with a harmonic mean of 750. Their band comes within 0.02 eV of that edge at the zone-boundary point k = (0.5, 0.5, 0), where the gap counts as direct. Their density-of-states mass, that of one band with both spins which would hold as many carriers as all their valleys do, is 28.5 mₑ. At the edge's own wavevector, the next band of its spin lies 0.26 eV lower. Among the states within 0.1 eV of the edge, that vertical distance falls to about 0.15 eV. The other spin's edge lies about 0.18 eV lower.", "HSE06 puts the valence top at Γ, so the holes' masses may differ from these.", "The gap of these bands, 1.63 eV, is well under HSE06's, 3.27, so their edges may be other states than the real ones, or have other shapes.", "The remaining notes are on the crystal's structure and ground state.", "The crystal's relaxation began in space group C2 with 15 atoms in the primitive cell, and ended within 0.03 Å of the higher symmetry of space group C2/m.", "The magnetic order is undecided, since the lowest states are too close to rank with confidence.", "The gap depends on the order: in r²SCAN and on the same k-points, another state, with opposed spins and no net moment, has a gap that is 0.13 eV wider."], "on_the_method": {"known_error": "We have no test on magnets or on bands as narrow as its electrons' and holes', whose masses depend strongly on the functional, and whose real carriers often hop as small polarons."}}, "run_times": {"this_property": ["r²SCAN single point with band energies, 6 runs (15 atoms, 224 k-points, spin-polarised): from 43 s (bands at 1 k-point) to 89 s (bands at 320 k-points) on 16 vCPUs (AMD EPYC), summing to 6.8 min.", "BoltzTraP2, band interpolation and Boltzmann transport (15 atoms, 10 bands, 623 irreducible k-points): 10 s on 4 vCPUs (Intel Xeon).", "Together these used 1.8 vCPU-hours."]}}